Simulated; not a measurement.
{"formula": "Ga2O3", "crystal": "β-Ga2O3", "space_group": "C2/m", "property": "how much a point defect lowers the lattice thermal conductivity", "of": {"defect": "Se on O's site", "site": "4i (0.1647, 0, 0.6094)", "charge": 2, "unpaired_electrons": 0, "guest's_distance_from_that_site_in_r²SCAN_Å": 0.65, "masses_amu": {"Se": 79.0, "O": 16.0}, "1e20_per_cm3_as_percent_of_the_atoms": 0.11}, "series": ["Defects on O's site in β-Ga2O3, at a charge of +2, as scatterers of heat", "Se on O's site in β-Ga2O3, at each charge, as a scatterer of heat", "Se on O's site in different crystals, at a charge of +2, as a scatterer of heat"], "method": {"programs": "VASP 6.6.1 for the forces, phono3py 4.13 for three-phonon scattering and the Boltzmann equation, FourPhonon 1.3 for four-phonon scattering, and our own scripts for the sum over the three lowest branches, isotope scattering (by Tamura's formula), relaxations, force constants and T-matrix", "steps": ["The defect's spin and starting structure were taken from a separate search of ours in VASP, among several structures. By that search's energies in r²SCAN, set against HSE06's band edges, this is its stable charge for Fermi levels from 1.19 to 1.63 eV above the valence-band top, in a gap of 4.2 eV.", "It was relaxed in r²SCAN in supercells of 90 and 160 sites, and from r²SCAN's structure in HSE06 and in PBEsol in 90, each at that method's own lattice constants, in a uniform background charge. Its distances and stretching constants are given for the large supercell in r²SCAN, and for the small one in the other two.", "In each of those, force constants were calculated for the guest and its first neighbours, and for any far-moved or spin-bearing atoms and their neighbours, by moves of ±0.02 Å, with symmetry used for equivalent atoms. In r²SCAN's small supercell that was done for the nearest 21 atoms, out to about the second neighbours, and every method takes the outer ones' part from there. In r²SCAN's large supercell it was also done for 5 atoms at the ends of the bonds beyond those that the strain weakens most, and every method takes their part from there. HSE06 and PBEsol take the change from the small supercell to the large one from r²SCAN. Further out, to about 9 Å, the change in the force constants comes from the defect's strain and the pure crystal's third-order constants.", "Each phonon's rate of scattering is the T-matrix's, which holds to all orders for one defect in an endless crystal (after Mingo and others, 2010). It's averaged over the defect's orientations, multiplied by the concentration, and added to the phonon's other rates. A rate that is given for a frequency is a weighted mean over the phonons within about 12% of it, each scaled to it as the fourth power (or within about 20% and as the square, for the pure crystal's). So near a sharp resonance it can be far from the rate at that very frequency. Mass and bonds interfere, so their separate parts don't add up to the whole. A resonance here is a frequency at which one scattering channel's phase shift rises through an odd multiple of π/2, where that channel scatters as strongly as it can. It may be sharp or very broad, and is counted only if the shift goes on by at least 0.1π before it falls back. The shifts are found with the crystal's spectrum smoothed over about 0.2% of its highest frequency, so a resonance that needs a sharper feature of that spectrum, such as a flat band's edge, isn't counted. In 200 tests on coarser grids of frequencies and wavevectors, 96% gave the same result within 3%. In the others the lowest resonance moved by up to 60%, or was found on only one grid.", "The pure crystal was relaxed in each method, at 0 K and with no thermal expansion. HSE06's was relaxed in r²SCAN with the hybrid's change in the forces and stress added, as found in a supercell of 90 atoms.", "Its harmonic force constants come from moving each atom by ±0.02 Å, in r²SCAN in a supercell of 160 atoms. HSE06's and PBEsol's are those, plus the method's own difference from r²SCAN in 90 atoms. Each supercell has one k-point, away from Γ, and a cutoff of 420 eV. The dipoles' long-range part has VASP's Born charges in PBEsol, and the electronic permittivity in r²SCAN from our DFT code. It's multiplied by 1.05 in HSE06 and 0.91 in PBEsol, as fitted to their distant force constants.", "Its third- and fourth-order constants were fitted to the forces in small, randomly shaken supercells, in r²SCAN and in PBEsol. HSE06 has no fit of its own. It takes r²SCAN's, with the third order multiplied by 0.99, the ratio of the two methods' cubic forces in one shaken supercell.", "The conductivity is the lattice's alone, with three-phonon, four-phonon and natural isotope scattering, and is a mean over directions unless one is named. Relaxation times were summed over a mesh of 2,990 wavevectors, except in the three lowest branches, which our own script summed over 6,000 distinct ones that crowd towards Γ. There the three- and four-phonon rates are interpolated, with the three-phonon ones near Γ calculated on meshes two and four times as fine. For longer waves than were calculated, both are taken to fall as the square of the frequency. What the full solution of the Boltzmann equation adds to the relaxation times' result was taken from a mesh of 126 wavevectors, and the tunnelling between branches was added."], "known_error": "This method missed our pass mark against measurements at 300 K. For 11 impurities that give few free carriers, r²SCAN's added thermal resistivity is typically off by a factor of 1.6, either way, where the mark was 1.5. The worst three are off by 2.5 to 3, and the conductivity itself typically by 22%. Of 21 pairs of their samples that differ clearly, 15 are in the right order. A twelfth impurity gave no result. No oxide is in that check. It's much worse for dopants that give free carriers. For five in Si, 3C-SiC and GaN, the measured added resistivity is typically four times r²SCAN's, and can be far more, probably because the carriers' own scattering is left out. So these values aren't those of a crystal with that many free carriers. The change in the force constants is cut off beyond the nearest atoms, in every method alike. Against r²SCAN's own forces for a frozen sound wave, on ten dopants, that put the bonds' part of the scattering off by about 10% in the middle of the acoustic band, and by a typical factor of 1.5 (2.7 at worst) at the lowest frequencies tested, either way. Against published calculations of 12 defects, r²SCAN's added resistivity is within 40% for nine. For three shallow dopants it's about two to four times smaller than theirs, which we haven't explained."}, "results": {"r²SCAN": {"mean_conductivity_at_300_K_without_free_carriers_W_per_m_K": {"pure": 19.0, "1e17 per cm³": 19.0, "1e18 per cm³": 18.9, "1e19 per cm³": 18.1, "1e20 per cm³": 13.7, "1e21 per cm³": 6.88}, "defects_per_cm3_that_lower_it_by": {"a tenth": 2.3e+19, "half": 3.7e+20}, "with_1e20_defects_per_cm3": {"fall_at_300_K_percent": 28, "added_thermal_resistivity_at_300_K_m_K_per_kW": 21, "conductivity_at_300_K_with_part_of_the_scattering_W_per_m_K": {"the change of mass alone": 17.7, "the change of the bonds alone": 14.3}, "other_conductivities_W_per_m_K": {"along a, at 300 K": {"pure": 14.1, "with_defects": 10.8}, "along b, at 300 K": {"pure": 24.5, "with_defects": 16.5}, "across a and b, at 300 K": {"pure": 18.6, "with_defects": 13.7}, "at 200 K": {"pure": 32.5, "with_defects": 19.9}, "at 400 K": {"pure": 13.6, "with_defects": 10.6}, "at 600 K": {"pure": 8.71, "with_defects": 7.4}, "with boundaries that limit free paths to 20 nm, at 300 K": {"pure": 6.17, "with_defects": 4.85}, "with boundaries that limit free paths to 100 nm, at 300 K": {"pure": 10.2, "with_defects": 7.21}, "with boundaries that limit free paths to 1000 nm, at 300 K": {"pure": 15.0, "with_defects": 10.2}}, "below_which_half_of_the_heat_is_carried_by_relaxation_times_at_300_K": {"frequency_THz": {"pure": 2.3}, "free_path_nm": {"pure": 79}}, "mean_scattering_rates_of_phonons_at_300_K_per_ns": {"1 THz": {"by_the_defects": 1.8, "by_their_mass_alone": 0.068, "by_their_bonds_alone": 1.5, "in_the_pure_crystal": 16}, "1.5 THz": {"by_the_defects": 13, "by_their_mass_alone": 0.39, "by_their_bonds_alone": 9.1, "in_the_pure_crystal": 36}, "2 THz": {"by_the_defects": 81, "by_their_mass_alone": 1.7, "by_their_bonds_alone": 36, "in_the_pure_crystal": 63}, "3 THz": {"by_the_defects": 110, "by_their_mass_alone": 21, "by_their_bonds_alone": 100, "in_the_pure_crystal": 130}, "4 THz": {"by_the_defects": 130, "by_their_mass_alone": 27, "by_their_bonds_alone": 120, "in_the_pure_crystal": 210}, "6 THz": {"by_the_defects": 140, "by_their_mass_alone": 26, "by_their_bonds_alone": 140, "in_the_pure_crystal": 320}}}, "lowest_resonance": {"frequency_THz": 2.2}, "the_guest's_neighbours": [{"to": "1 O", "distance_Å": 1.86, "stretching_constant_eV_per_Å2": 14.1}, {"to": "1 Ga", "distance_Å": 2.36, "stretching_constant_eV_per_Å2": 8.7}, {"to": "1 Ga", "distance_Å": 2.43, "stretching_constant_eV_per_Å2": 6.7}, {"to": "1 Ga", "distance_Å": 2.7, "stretching_constant_eV_per_Å2": 2.2}], "O's_neighbours_in_the_pure_crystal": [{"to": "1 Ga", "distance_Å": 1.84, "stretching_constant_eV_per_Å2": 13.4}, {"to": "2 Ga", "distance_Å": 1.95, "stretching_constant_eV_per_Å2": 6.1}], "principal_stiffnesses_against_moving_that_atom_alone_eV_per_Å2": {"Se": [10.7, 19.6, 20.5], "O in the pure crystal": [6.2, 15.0, 27.0]}}, "HSE06": {"mean_conductivity_at_300_K_without_free_carriers_W_per_m_K": {"pure": 16.4, "1e17 per cm³": 16.4, "1e18 per cm³": 16.4, "1e19 per cm³": 15.8, "1e20 per cm³": 12.3, "1e21 per cm³": 6.45}, "defects_per_cm3_that_lower_it_by": {"a tenth": 2.8e+19, "half": 4.7e+20}, "with_1e20_defects_per_cm3": {"fall_at_300_K_percent": 25, "added_thermal_resistivity_at_300_K_m_K_per_kW": 20, "conductivity_at_300_K_with_part_of_the_scattering_W_per_m_K": {"the change of mass alone": 15.5, "the change of the bonds alone": 12.9}, "other_conductivities_W_per_m_K": {"along a, at 300 K": {"pure": 12.1, "with_defects": 9.65}, "along b, at 300 K": {"pure": 20.9, "with_defects": 14.8}, "across a and b, at 300 K": {"pure": 16.3, "with_defects": 12.5}, "at 200 K": {"pure": 27.7, "with_defects": 18.0}, "at 400 K": {"pure": 11.8, "with_defects": 9.53}, "at 600 K": {"pure": 7.61, "with_defects": 6.65}, "with boundaries that limit free paths to 20 nm, at 300 K": {"pure": 5.65, "with_defects": 4.54}, "with boundaries that limit free paths to 100 nm, at 300 K": {"pure": 9.04, "with_defects": 6.67}, "with boundaries that limit free paths to 1000 nm, at 300 K": {"pure": 13.1, "with_defects": 9.36}}, "below_which_half_of_the_heat_is_carried_by_relaxation_times_at_300_K": {"frequency_THz": {"pure": 2.2}, "free_path_nm": {"pure": 74}}, "mean_scattering_rates_of_phonons_at_300_K_per_ns": {"1 THz": {"by_the_defects": 1.8, "by_their_mass_alone": 0.067, "by_their_bonds_alone": 1.6, "in_the_pure_crystal": 21}, "1.5 THz": {"by_the_defects": 13, "by_their_mass_alone": 0.38, "by_their_bonds_alone": 9.4, "in_the_pure_crystal": 47}, "2 THz": {"by_the_defects": 65, "by_their_mass_alone": 1.7, "by_their_bonds_alone": 37, "in_the_pure_crystal": 82}, "3 THz": {"by_the_defects": 120, "by_their_mass_alone": 18, "by_their_bonds_alone": 100, "in_the_pure_crystal": 160}, "4 THz": {"by_the_defects": 150, "by_their_mass_alone": 26, "by_their_bonds_alone": 140, "in_the_pure_crystal": 280}, "6 THz": {"by_the_defects": 140, "by_their_mass_alone": 28, "by_their_bonds_alone": 140, "in_the_pure_crystal": 380}}}, "lowest_resonance": {"frequency_THz": 2.3}, "the_guest's_neighbours": [{"to": "1 O", "distance_Å": 1.83, "stretching_constant_eV_per_Å2": 16.8}, {"to": "1 Ga", "distance_Å": 2.35, "stretching_constant_eV_per_Å2": 9.1}, {"to": "1 Ga", "distance_Å": 2.42, "stretching_constant_eV_per_Å2": 6.9}, {"to": "1 Ga", "distance_Å": 2.69, "stretching_constant_eV_per_Å2": 2.6}], "O's_neighbours_in_the_pure_crystal": [{"to": "1 Ga", "distance_Å": 1.83, "stretching_constant_eV_per_Å2": 12.9}, {"to": "2 Ga", "distance_Å": 1.94, "stretching_constant_eV_per_Å2": 5.8}], "principal_stiffnesses_against_moving_that_atom_alone_eV_per_Å2": {"Se": [10.8, 19.9, 23.5], "O in the pure crystal": [6.4, 15.1, 26.9]}}, "PBEsol": {"mean_conductivity_at_300_K_without_free_carriers_W_per_m_K": {"pure": 17.2, "1e17 per cm³": 17.2, "1e18 per cm³": 17.1, "1e19 per cm³": 16.3, "1e20 per cm³": 12.2, "1e21 per cm³": 6.0}, "defects_per_cm3_that_lower_it_by": {"a tenth": 2.1e+19, "half": 3.5e+20}, "with_1e20_defects_per_cm3": {"fall_at_300_K_percent": 29, "added_thermal_resistivity_at_300_K_m_K_per_kW": 24, "conductivity_at_300_K_with_part_of_the_scattering_W_per_m_K": {"the change of mass alone": 16.1, "the change of the bonds alone": 12.7}, "other_conductivities_W_per_m_K": {"along a, at 300 K": {"pure": 12.5, "with_defects": 9.43}, "along b, at 300 K": {"pure": 22.4, "with_defects": 15.0}, "across a and b, at 300 K": {"pure": 16.8, "with_defects": 12.1}, "at 200 K": {"pure": 29.1, "with_defects": 17.5}, "at 400 K": {"pure": 12.3, "with_defects": 9.51}, "at 600 K": {"pure": 7.93, "with_defects": 6.69}, "with boundaries that limit free paths to 20 nm, at 300 K": {"pure": 5.83, "with_defects": 4.61}, "with boundaries that limit free paths to 100 nm, at 300 K": {"pure": 9.48, "with_defects": 6.73}, "with boundaries that limit free paths to 1000 nm, at 300 K": {"pure": 13.8, "with_defects": 9.3}}, "below_which_half_of_the_heat_is_carried_by_relaxation_times_at_300_K": {"frequency_THz": {"pure": 2.2}, "free_path_nm": {"pure": 72}}, "mean_scattering_rates_of_phonons_at_300_K_per_ns": {"1 THz": {"by_the_defects": 2.8, "by_their_mass_alone": 0.078, "by_their_bonds_alone": 2.3, "in_the_pure_crystal": 18}, "1.5 THz": {"by_the_defects": 26, "by_their_mass_alone": 0.45, "by_their_bonds_alone": 15, "in_the_pure_crystal": 40}, "2 THz": {"by_the_defects": 120, "by_their_mass_alone": 2.1, "by_their_bonds_alone": 62, "in_the_pure_crystal": 70}, "3 THz": {"by_the_defects": 120, "by_their_mass_alone": 31, "by_their_bonds_alone": 100, "in_the_pure_crystal": 140}, "4 THz": {"by_the_defects": 130, "by_their_mass_alone": 26, "by_their_bonds_alone": 120, "in_the_pure_crystal": 230}, "6 THz": {"by_the_defects": 140, "by_their_mass_alone": 26, "by_their_bonds_alone": 140, "in_the_pure_crystal": 350}}}, "lowest_resonance": {"frequency_THz": 1.9}, "the_guest's_neighbours": [{"to": "1 O", "distance_Å": 1.87, "stretching_constant_eV_per_Å2": 13.0}, {"to": "1 Ga", "distance_Å": 2.36, "stretching_constant_eV_per_Å2": 8.4}, {"to": "1 Ga", "distance_Å": 2.43, "stretching_constant_eV_per_Å2": 6.6}, {"to": "1 Ga", "distance_Å": 2.68, "stretching_constant_eV_per_Å2": 2.3}], "O's_neighbours_in_the_pure_crystal": [{"to": "1 Ga", "distance_Å": 1.84, "stretching_constant_eV_per_Å2": 12.4}, {"to": "2 Ga", "distance_Å": 1.95, "stretching_constant_eV_per_Å2": 5.7}], "principal_stiffnesses_against_moving_that_atom_alone_eV_per_Å2": {"Se": [9.8, 17.9, 19.1], "O in the pure crystal": [5.6, 13.9, 25.0]}}}, "agreement": "At 300 K, 1e20 of these defects per cm³ lower the mean conductivity by 28% in r²SCAN, 25% in HSE06 and 29% in PBEsol. So the methods agree closely on the added resistivity, whose largest value is 1.18 times the smallest. Beside that of the O that it replaces, the guest's mean stiffness is 5% higher in r²SCAN, 12% higher in HSE06 and 5% higher in PBEsol. In every method the change of the bonds alone scatters more than that of mass. The lowest resonance is at 2.2 THz in r²SCAN, 2.3 THz in HSE06 and 1.9 THz in PBEsol.", "structure": {"host": {"cell_in_Å": {"r²SCAN": {"a": 12.276, "b": 3.047, "c": 5.822, "β": 103.8}, "HSE06": {"a": 12.285, "b": 3.042, "c": 5.807, "β": 103.736}, "PBEsol": {"a": 12.273, "b": 3.049, "c": 5.811, "β": 103.733}}, "sites_in_r²SCAN": [["Ga", "4i", 0.0907, 0.0, 0.295], ["Ga", "4i", 0.3412, 0.0, 0.1853], ["O", "4i", 0.1647, 0.0, 0.6094], ["O", "4i", 0.1733, 0.0, 0.0629], ["O", "4i", 0.4963, 0.0, 0.7561]], "starting_structure": "a measured one from the Crystallography Open Database"}, "the_guest's_place_in_r²SCAN_as_fractions_of_the_cell": [0.198, 0.061, 0.545], "nearby_atoms_in_r²SCAN_in_Å_from_the_guest_with_x_along_a_and_y_in_the_plane_of_a_and_b": [["Se", 0.0, 0.0, 0.0], ["O", 1.53, 0.91, -0.55], ["Ga", -1.21, -0.14, -2.02], ["Ga", -0.92, 1.52, 1.65], ["Ga", -0.88, -1.86, 1.74], ["O", 1.98, -1.78, -0.89], ["O", 1.04, 1.37, 2.32], ["O", 0.4, -0.21, -2.9], ["Ga", 2.44, 1.29, 1.13], ["O", -0.52, 2.95, 0.39], ["O", 1.05, -1.75, 2.26], ["O", -1.03, -0.19, 2.89], ["Ga", 2.38, -1.77, 0.91], ["O", -2.07, 1.45, -1.81], ["Ga", 2.3, -0.3, -2.11], ["O", -2.02, -1.72, -1.74], ["O", -0.5, -3.21, 0.4], ["O", -2.77, 1.37, 1.16], ["O", -2.69, -1.66, 1.14], ["Ga", -0.98, 2.9, -1.39]]}, "notes": {"on all the methods": ["These values are for this defect alone, spread at random, with no clusters or precipitates. The higher concentrations may be far more than the crystal can dissolve.", "A charged defect comes with free carriers or with other defects that balance its charge, and their own scattering is left out, as is any heat that carriers conduct. For a shallow dopant, the free carriers can scatter more than the dopant does.", "The charge's pull on the ions is included only within the supercell. In 16 tests in r²SCAN, carrying it on to 11 Å by Coulomb's law typically raised the added resistivity by about 10% (from −4 to +21%), so it's probably a little low here, unless other charges screen that pull. The rates at the lowest frequencies typically rose by half, and at most nearly threefold, while some others fell. In 56 more tests it moved the lowest resonance by over 10% in about a tenth, and at most by a factor of two.", "In r²SCAN the guest has moved 0.7 Å off the site of the O that it replaces, so it isn't a plain substitution.", "Spin–orbit coupling is left out.", "In r²SCAN, the added resistivity at 1e20 per cm³ changes by 3.7% without the finest mesh of wavevectors, by relaxation times, and by 0.17% if the second neighbours' own force constants come from the strain alone.", "One of the pure crystal's shear moduli can be found from its long waves in two ways, which elasticity requires to agree. As speeds of sound, they differ by 8% in r²SCAN, probably from errors in the supercell's most distant force constants. ", "The pure crystal's own force constants and scattering rates were calculated once beforehand, in 1,291 core-hours, which the runs below leave out.", "VASP prints its BRMIX warning once in a charged cell's first, rough run, since that starts from neutral atoms' density. That one is harmless."]}, "run_times": ["r²SCAN relaxation in VASP, 2 runs (90 atoms): 1,091 to 1,531 s each on 16 vCPUs (AMD EPYC, Intel Xeon).", "r²SCAN force constants in VASP, 11 runs (90 atoms): 1,144 to 2,830 s each on 16 vCPUs (AMD EPYC, Intel Xeon).", "the change in the force constants, and the supercell's stability, 5 runs: 1 to 3 s each on 4 vCPUs (AMD EPYC, Intel Xeon).", "r²SCAN relaxation in VASP, 2 runs (160 atoms): 553 to 1,671 s each on 32 vCPUs (AMD EPYC, Intel Xeon).", "r²SCAN force constants in VASP, 16 runs (160 atoms): 1,951 to 6,066 s each on 32 vCPUs (AMD EPYC, Intel Xeon).", "the T-matrix, and the Boltzmann equation in phono3py, 3 runs: 145 to 157 s each on 16 vCPUs (Intel Xeon).", "the scattering's phase shifts, for any resonances, 3 runs: 53 to 102 s each on 16 vCPUs (AMD EPYC, Intel Xeon).", "HSE06 relaxation in VASP, 2 runs (90 atoms): 1,079 to 1,967 s each on 32 vCPUs (AMD EPYC, Intel Xeon).", "HSE06 force constants in VASP, 11 runs (90 atoms): 2,423 to 4,343 s each on 32 vCPUs (AMD EPYC, Intel Xeon).", "PBEsol relaxation in VASP (90 atoms): 603 s on 16 vCPUs (AMD EPYC).", "PBEsol force constants in VASP, 2 runs (90 atoms): 2,504 to 3,831 s each on 16 vCPUs (AMD EPYC)."]}